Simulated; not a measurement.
{"step": "RuF* + H* → Ru* + HF*", "face": "Ru(0001)", "about": "Part of a network of reactions for the thermal atomic layer deposition of Ru on itself. The slab was cut from the crystal at rev-vdW-DF2's lattice (a = 2.711, c = 4.276 Å), and is 6.4 Å thick, with its lowest 50% of atoms held. In rev-vdW-DF2's tests of this slab with Cl, CO and an adatom, a finer k-mesh than the energies' moved an energy of adsorption by up to 0.01 eV (0.5%), a wider cell (where the site was the same) by 0.01 eV (0.6%), and more held layers by 0.07 eV (3.3%), where the percentages are of those energies' mean size.", "method": "Plane-wave PAW DFT in our DFT code. rev-vdW-DF2 made the structures and vibrations, from starts that learned potentials proposed, and r²SCAN+rVV10, optB88-vdW and RPBE are single points on those structures. optB88-vdW is close kin to rev-vdW-DF2, so their agreement shows little, and RPBE has no dispersion, so it binds large fragments too weakly. A star marks what is adsorbed. Each fragment is alone in its cell on a clean face, where a film that grows is crowded and rough. Energies are electronic, with no zero-point energy unless they say so. The slab is Ru64, with its lowest 32 atoms held, in a cell of 1.02 nm² by 22.5 Å, with a dipole correction. Its k-mesh is 2×2 shifted for structures and 3×3 shifted for energies, which are extrapolated from a Gaussian smearing of 0.2 eV. Each energy had a search for lower electronic states. rev-vdW-DF2's also tested for a magnet, and the other methods have spin only where it found one. Wavenumbers are with the slab held still, so by the reduced mass the stretch of a bond to one of its atoms is too low, by up to about half where that atom is much the lighter. Reactants and products are each at their lowest found, and apart, from runs that aren't among those timed here. Atoms count as bonded within 1.22 times the sum of their covalent radii plus 0.1 Å, and hollows of different stacking aren't told apart.", "search": "The learned potential PET-MAD began 36 scans and 80 guesses with the bonds half made, and refined the lowest, which it also tried at 24 other places. Another learned potential climbed from 32 copies of the lowest tops. DFT tried 1 of the lowest paths, and a lower one may exist. Moves between sites and conformers are taken to be faster than the step. One calculator jumped between all these structures, which is the likely cause of any warning on its trajectory's energy.", "known_errors": ["Against 15 barriers of small molecules on Ru, Rh, Ir and NiAl, derived from measurements (three are those of functionals that match molecular beams, one of them RPBE), the mean absolute error was 0.41 eV (46% of the mean size) in rev-vdW-DF2, 0.50 (55%) in r²SCAN+rVV10, 0.35 (39%) in optB88-vdW and 0.16 (18%) in RPBE. On average rev-vdW-DF2 put the 7 from the gas 0.56 eV (77%) too low, the 5 splittings on the surface 0.29 eV (31%) too low and the 3 recombinations 0.28 eV (22%) too high. In rev-vdW-DF2, 29 differences between them of over 0.2 eV (0.87 on average) were 58% off, and 86% had the right sign. So rev-vdW-DF2 missed our pass mark (0.2 eV and 25%, with differences under 50% off and 85% right in sign). RPBE met it. Trends between faces are barely tested. No measured case had a halogen, a precursor or a large ligand, or was on Mo or a silicide.", "In all 26 whole reactions that were checked against tabulated enthalpies (of metal halides, carbonyls and RuO₄), all four methods put the way from the gaseous precursor to the film too far uphill, by a mean 1.6 to 1.9 eV a molecule (47% to 57% of the mean size). Their spread doesn't show this error, and how it's shared among the steps is unknown.", "A random 162 steps were searched again on PET-MAD alone, about three times as hard and from another seed. In rev-vdW-DF2 its top was over 0.1 eV lower (about 14% of a typical barrier) in 24, and that much higher in 11. Only 10 of the lower ones were converged saddles that lead to the products, and those were at most 0.5 eV lower.", "As a test of the program alone, VASP made r²SCAN+rVV10 single points on the same structures for 1099 steps of smaller fragments without spin. Its barriers differed from our DFT code's by a mean 0.004 eV (0.6% of their mean size), and by at most 0.03."], "outcome": "The top is a saddle that was converged on DFT's forces, with a negative curvature along its mode. DFT relaxations from its two sides gave the structures before and after it. Those could stop at 0.05 eV/Å, so either may be a shelf and no true minimum. It's the highest point of a path of several stages, not all of which DFT followed.", "top_above_the_reactants_eV": {"rev-vdW-DF2": 1.6, "r²SCAN+rVV10": 1.7, "optB88-vdW": 1.6, "RPBE": 1.63, "range": "0.10 eV, 6% of their mean size (0.10 eV without RPBE)"}, "reaction_energy_eV": {"rev-vdW-DF2": 1.49, "r²SCAN+rVV10": 1.6, "optB88-vdW": 1.47, "RPBE": 1.49, "range": "0.13 eV, 9% of their mean size (0.13 eV without RPBE)", "signs": "agree"}, "rates": {"about": "By transition-state theory, at kT/h over the highest in free energy of the top and the two sides, with no tunnelling, diffusion or count of equivalent paths. Where two fragments meet, a constant is per site, and is to be multiplied by both coverages. The adsorbate's atoms vibrate harmonically on a rigid slab, with imaginary modes and those under 50 cm⁻¹ raised to that, which understates the entropy of what is loosely bound.", "°C": [200, 300, 400], "forward": {"rev-vdW-DF2_zero_point_change_to_the_top_eV": -0.09, "rev-vdW-DF2_prefactor_over_the_top_at_300_°C_per_s": "2.2e+13", "log10_rate_constant_per_s": {"rev-vdW-DF2": [-2.8, 0.1, 2.1], "r²SCAN+rVV10": [-3.9, -0.8, 1.4], "optB88-vdW": [-2.9, 0.0, 2.1], "RPBE": [-3.1, -0.2, 1.9], "range": [1.1, 0.9, 0.7], "range_without_RPBE": [1.1, 0.9, 0.7]}}, "backward": {"rev-vdW-DF2_zero_point_change_to_the_top_eV": -0.14, "rev-vdW-DF2_prefactor_over_the_top_at_300_°C_per_s": "1.5e+12", "log10_rate_constant_per_s": {"rev-vdW-DF2": [12.6, 12.5, 12.5], "r²SCAN+rVV10": [12.6, 12.5, 12.5], "optB88-vdW": [12.3, 12.3, 12.3], "RPBE": [12.2, 12.2, 12.2], "range": [0.4, 0.3, 0.3], "range_without_RPBE": [0.3, 0.2, 0.2]}}}, "in_rev-vdW-DF2": {"apart": {"RuF*": "Ru to 3 Ru", "H*": "H to 3 Ru", "Ru*": "Ru to 3 Ru", "HF*": "no bond to the slab"}, "along_the_path": {"before": {"eV_against_the_top_on_the_structures_mesh": -1.24, "parting_Ru1–F2_Å": 1.88, "forming_F2–H3_Å": 2.86, "bonded": "Ru to 3 Ru; H to 1 Ru"}, "top": {"eV_against_the_top_on_the_structures_mesh": 0.0, "parting_Ru1–F2_Å": 2.1, "forming_F2–H3_Å": 1.29, "bonded": "Ru to 3 Ru; H to 1 Ru"}, "after": {"eV_against_the_top_on_the_structures_mesh": -0.36, "parting_Ru1–F2_Å": 2.41, "forming_F2–H3_Å": 0.96, "bonded": "Ru to 3 Ru"}}, "at_the_top": {"bonds_to_the_slab_Å": {"Ru1–Ru(s)": [2.37, 2.38, 2.42], "H3–Ru(s)": [1.93]}, "own_bonds_Å": {"Ru1–F2": 2.1}, "bader_charge_e": -0.11, "bader_charges_e": {"Ru1": 0.26, "F2": -0.63, "H3": 0.27}, "work_function_eV": {"clean": 5.3, "with_it": 5.43}, "d_band_centre_of_the_bonded_atoms_when_clean_eV": -1.46, "largest_move_of_a_slab_atom_Å": 0.16, "wavenumbers_cm-1": "1145i 51 91 103 119 203 448 537 874", "structure_Å": "Ru1 0.00 0.00 1.75; F2 0.00 1.58 3.14; H3 0.01 2.07 1.94; Ru(s) -1.46 -0.84 0.07; Ru(s) 1.45 -0.84 0.06; Ru(s) 0.00 1.73 0.04"}}, "run_times": ["a search for a fragment's poses with the learned potential PET-MAD (66 atoms): 97 s on 16 vCPUs (AMD EPYC).", "a search for a step's saddles with the learned potential PET-MAD (67 atoms): 2,430 s on 16 vCPUs (AMD EPYC).", "rev-vdW-DF2 search for a saddle and its ends in our DFT code, with the learned potential PET-MAD choosing the steps (67 atoms): 1,881 s on 16 vCPUs (AMD EPYC).", "rev-vdW-DF2 relaxation of a slab in our DFT code (64 atoms): 29 s on 16 vCPUs (AMD EPYC).", "rev-vdW-DF2 single point on a slab in our DFT code, with a search for lower electronic states, 3 runs (64 to 67 atoms): 16 to 326 s each on 16 vCPUs (AMD EPYC).", "r²SCAN+rVV10 single point on a slab in our DFT code, with a search for lower electronic states, 2 runs (64 to 67 atoms): 130 to 194 s each on 16 vCPUs (AMD EPYC).", "optB88-vdW single point on a slab in our DFT code, with a search for lower electronic states, 2 runs (64 to 67 atoms): 32 to 65 s each on 16 vCPUs (AMD EPYC).", "RPBE single point on a slab in our DFT code, with a search for lower electronic states, 2 runs (64 to 67 atoms): 24 to 45 s each on 16 vCPUs (AMD EPYC).", "searches for saddles and their ends with a learned potential, and not DFT (67 atoms): 11 s on one shared H100.", "rev-vdW-DF2 force constants of an adsorbate by finite differences in our DFT code (67 atoms): 318 s on 16 vCPUs (AMD EPYC)."]}